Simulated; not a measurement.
{"formula": "SrPd3Al2", "space_group": "P6/mmm", "property": "surface energy and work function", "of": {"face": "(1 0 -1 1)", "termination": "half a plane of Pd, with Al at 0.51 Å beneath it as cut"}, "method": {"name": "r²SCAN on a slab", "program": "dft", "known_error": "In our r²SCAN tests, work functions were 0.2 eV too low on average and up to 0.7 (37 faces of 16 crystals), and five elements' mean surface energies within 21% of measurement; compounds' are untested."}, "notes": ["The surface stress is rough: in our test on one face of a metal, it went from 0.8 to 1.9 N/m with the mesh and the thickness.", "The cut leaves half of one plane on each side, and a face that ends in a whole plane can have very different values.", "The slab is bare and stoichiometric. A learned potential (PET-OMat) chose its cut and starting positions, from which r²SCAN relaxed it, with its middle held. A reconstruction may have been missed, and no other thickness was tried."], "structure": {"cell": {"a": 5.712, "c": 3.919}, "sites": [["Sr", "1a", 0, 0, 0], ["Pd", "3g", 0.5, 0, 0.5], ["Al", "2c", "1/3", "2/3", 0]], "relaxed_in": "r²SCAN", "starting_structure": "a calculated one from the Open Quantum Materials Database", "slab": {"atoms": 60, "thickness_A": 15.4, "surface_cell": {"a": 6.93, "b": 10.64, "gamma": 78.0}}}, "values": {"surface_energy_J_per_m2": 1.41, "work_function_eV": 3.94, "tensile_surface_stress_averaged_over_directions_N_per_m": 0.4, "outer_atoms_move_out_from_slab_middle_A": {"Pd": -0.3}}, "ground_state": {"method": "r²SCAN", "program": "dft", "energy_above_hull_meV_per_atom": 0, "magnetic_order": "none"}, "notes_on_the_results": {"notes": ["The cut breaks 16.6 Pd–Al (2.56 Å), 16.6 Sr–Pd (3.46 Å), 5.5 Pd–Pd (2.86 Å), 5.5 Sr–Al (3.30 Å) and 2.8 Sr–Sr (3.92 Å) bonds per nm², for the two new faces together.", "Another cut of this face gives 1.37 J/m², as the mean of its two sides.", "Another cut of this face gives 1.39 J/m², as the mean of its two sides."]}, "run_times": {"this_property": ["The learned potential PET-OMat, first guess at the structure, which DFT may not use (6 atoms): 8 s on 4 vCPUs (Intel Xeon).", "The learned potential PET-OMat, screening and relaxations of candidate slabs, 4 runs (at most 112 atoms): from 32 s (1 face) to 3.2 min (11 faces) on 16 vCPUs, summing to 5.1 min.", "r²SCAN relaxation in a fixed cell, 7 runs (cell with vacuum): from 38 s (24 atoms, 49 k-points, 4 steps) to 3.2 min (60 atoms, 21 k-points, 4 steps) on 16 vCPUs (Intel Xeon), summing to 11 min.", "r²SCAN single point, 11 runs: from 18 s (24 atoms, 100 k-points, cell with vacuum) to 3.7 min (60 atoms, 48 k-points, cell with vacuum) on 16 vCPUs (Intel Xeon), summing to 15 min.", "r²SCAN single point, 3 runs (6 atoms): from 14 s (1,700 k-points) to 61 s (2,200 k-points) on 4 vCPUs (Intel Xeon), summing to 2.2 min.", "Together these used 8.4 vCPU-hours.", "These runs were for 7 cuts of its faces together."]}}